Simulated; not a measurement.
{"formula": "Ba2SiS4", "space_group": "P2_1/m", "property": "band gap under pressure", "method": {"name": "r²SCAN+rVV10, from cells of slightly less and more volume with the shape and atoms relaxed, at 0 K", "program": "dft", "known_error": "In our tests of r²SCAN on nine mostly stiff crystals without moments, the gap's dE/d ln V was on average 1.0 eV from the measured one and its dE/dP 7 meV per GPa, though a soft crystal's error per GPa can be many times that."}, "notes": ["The remaining notes are on the crystal's structure and ground state.", "The gap in r²SCAN+rVV10 is typically 20 to 30% too narrow, by our tests."], "caution": "Some of these results are doubtful; see the notes after them.", "structure": {"cell": {"a": 6.594, "b": 6.724, "c": 8.898, "beta": 109.3}, "sites": [["Ba", "2e", 0.2066, 0.25, 0.0381], ["Ba", "2e", 0.3025, 0.25, 0.5825], ["Si", "2e", 0.8028, 0.25, 0.2172], ["S", "2e", 0.59, 0.25, 0.3522], ["S", "2e", 0.6514, 0.25, 0.9636], ["S", "4f", -0.007, 0.4993, 0.722]], "relaxed_in": "r²SCAN+rVV10", "starting_structure": "a calculated one from the Alexandria database"}, "values": {"gap_slope_with_pressure_meV_per_GPa": -22.2, "gap_slope_with_log_volume_eV": 0.75, "least_direct_gap_slope_with_log_volume_eV": 0.67, "hydrostatic_bulk_modulus_GPa": 33.8}, "ground_state": {"method": "r²SCAN+rVV10", "program": "dft", "energy_above_hull_meV_per_atom": 0, "band_gap_eV": 3.5, "magnetic_order": "none"}, "notes_on_the_results": {"notes": ["With 2% less and more volume (steps of 0.02 in ln V), and the shape and atoms relaxed, the pressure changes by +0.71 and −0.64 GPa, which is a bulk modulus of 33.8 GPa. Each 1% of volume changes a by 0.48%, b by 0.30% and c by 0.14%, and the angles too.", "The r²SCAN+rVV10 gap changes by −16 meV when squeezed and by +14 meV when stretched, so dE/d ln V is 0.75 eV and dE/dP is −22.2 meV per GPa.", "The least direct gap changes by −14 meV when squeezed and by +13 meV when stretched, so its dE/d ln V is 0.67 eV and its dE/dP is −19.8 meV per GPa.", "A slope of under 1 eV in the volume is within the method's error, so even its sign is unsure."]}, "run_times": {"this_property": ["r²SCAN+rVV10 relaxation in a fixed cell, 7 runs (14 atoms, 96 k-points): from 12 s (3 steps) to 25 s (5 steps) on 16 vCPUs (AMD EPYC), summing to 2.1 min.", "r²SCAN+rVV10 single point with band energies, 3 runs (14 atoms, 24 k-points): from 8 s (bands at 51 k-points) to 12 s (bands at 52 k-points) on 16 vCPUs (AMD EPYC), summing to 29 s.", "Together these used 41 vCPU-minutes."]}}